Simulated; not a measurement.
{"formula": "Pb7Bi4Se13", "space_group": "C2/m", "property": "the gap and the moments in a hybrid functional", "method": {"name": "a hybrid functional, starting from the crystal as relaxed in r²SCAN+rVV10", "program": "dft", "settings": {"hybrid": "B3LYP"}, "run_in": "B3LYP", "as_run": ["The DFT code calculated the crystal as relaxed in r²SCAN+rVV10, with no atom moved, in B3LYP, which has 20% exact exchange at every range, with parameters fitted to molecules."], "in_general": "Bands and any moments are made self-consistent in the hybrid from the ground state's magnetic order, with atoms held and without spin–orbit coupling. The less a crystal screens, the more exact exchange it needs. In our tests against 125 nonmagnetic solids' measured gaps, HSE06 was mostly nearer where PBE0 gave under 5 eV, which averaged 0.5 too wide. PBE0 was nearer above. Beyond 6.5 eV both fell short. The DFT code gives the levels and the moments, and our own scripts find the band edges among them.", "caveats": ["Spin–orbit coupling, which is left out, may narrow or close this gap. In our tests on 266 insulators with bismuth, pooled over methods from PBE and r²SCAN to hybrids and G₀W₀, it took 0.45 eV off the gap in the median, and up to 1.7.", "The real crystal has Pb and Bi partly mixed. This is an ordered model of it."]}, "notes": ["The DFT code calculated the crystal as relaxed in r²SCAN+rVV10, with no atom moved, in B3LYP, which has 20% exact exchange at every range, with parameters fitted to molecules."], "values": {"band_gap_by_B3LYP_in_eV": 1.41}, "structure": {"cell": {"a": 14.072, "b": 4.229, "c": 23.654, "beta": 96.79}, "sites": [["Pb", "2a", 0, 0, 0], ["Pb", "4i", 0.1472, 0, 0.5414], ["Pb", "4i", 0.2611, 0, 0.2844], ["Pb", "4i", 0.4799, 0, 0.163], ["Bi", "4i", 0.2571, 0, 0.9138], ["Bi", "4i", 0.4407, 0, 0.6234], ["Se", "2d", 0, 0.5, 0.5], ["Se", "4i", 0.0784, 0, 0.6518], ["Se", "4i", 0.1207, 0, 0.1178], ["Se", "4i", 0.1514, 0, 0.8071], ["Se", "4i", 0.2082, 0, 0.408], ["Se", "4i", 0.3672, 0, 0.0402], ["Se", "4i", 0.3834, 0, 0.7314]], "relaxed_in": "r²SCAN+rVV10", "starting_structure": "a calculated one from the Materials Project"}, "notes_on_the_results": {"notes": ["Band gap (B3LYP): 1.41 eV, direct, at the zone-boundary point k = (1, 0, −0.5). Spin–orbit coupling, which is left out, may narrow or close this gap. In our tests on 266 insulators with bismuth, pooled over methods from PBE and r²SCAN to hybrids and G₀W₀, it took 0.45 eV off the gap in the median, and up to 1.7. r²SCAN+rVV10's own gap is 0.77 eV, and direct. Here k is in the reciprocal axes of the conventional cell."]}, "run_times": {"this_calculation": ["B3LYP single point (24 atoms, 20 k-points): 94 s on 32 vCPUs (AMD EPYC).", "B3LYP single point with band energies (24 atoms, 20 k-points, bands at 7 k-points): 2.4 min on 32 vCPUs (AMD EPYC).", "Together these used 2.1 vCPU-hours."]}}